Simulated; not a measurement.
{"formula": "Li2ZrF6", "space_group": "P-31m", "property": "the optical frequencies, with the atoms that move in each", "method": {"name": "lattice dynamics at Γ, starting from the crystal as relaxed in HSE06", "program": "our DFT code", "run_in": "HSE06", "as_run": ["Our DFT code calculated the vibrations at Γ by perturbation theory in HSE06, for the relaxed crystal."], "in_general": "The harmonic frequencies at the zone centre of the primitive cell are calculated in the ground state's own method and magnetic order, for a metal or an insulator. They leave out the longitudinal shift, anharmonicity and the rest of the zone, so they can't show that a crystal is stable. Against 15 or more crystals' measurements, r²SCAN's and HSE06's highest frequency was typically 2 or 3% off, more if soft. Our DFT code gives the force constants, or VASP the forces on displaced atoms, from which our own scripts take them. The scripts impose the crystal's symmetry and the acoustic sum rule, and find the modes."}, "notes": ["Our DFT code calculated the vibrations at Γ by perturbation theory in HSE06, for the relaxed crystal."], "structure": {"cell": {"a": 4.988, "c": 4.661}, "sites": [["Li", "2c", "1/3", "2/3", 0], ["Zr", "1b", 0, 0, 0.5], ["F", "6k", 0.3269, 0, 0.2446]], "relaxed_in": "HSE06", "starting_structure": "a measured one from the Crystallography Open Database"}, "values": {"lowest_optical_vibration_at_Γ_in_cm⁻¹": 167, "highest_vibration_at_Γ_without_the_longitudinal_shift_in_cm⁻¹": 580}, "notes_on_the_results": {"notes": ["Optical vibrations at Γ in cm⁻¹, each with the element that has the largest share of its kinetic energy: 167 (×2, 100% F), 171 (68% F), 179 (×2, 76% F), 204 (98% F), 236 (×2, 92% F), 237 (98% Li), 243 (×2, 99% F), 263 (100% F), 280 (×2, 88% Li), 302 (100% F), 305 (74% Li), 354 (×2, 86% Li), 443 (×2, 70% F), 478 (×2, 87% F), 491 (54% F), 580 (100% F). In a polar crystal these are the transverse frequencies.", "Each element's frequency in cm⁻¹, if one of its atoms moved in every primitive cell, all in step, with the other atoms held, as a root mean square over sites and directions: Li 315, Zr 265 and F 313. The root mean square of all the frequencies at Γ, with the three acoustic ones as zero, is 308 cm⁻¹."]}, "run_times": {"this_calculation": ["Our DFT code, HSE06 DFPT Γ-point phonons with their ground state (9 atoms, 96 k-points): 58 s on 16 vCPUs (AMD EPYC)."]}}